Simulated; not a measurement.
{"formula": "ZrRhSn", "space_group": "P-62c", "property": "vacancy", "of": {"defect": "Sn vacancy", "ends_as": "Rh on Sn's site beside a vacancy of Rh", "charge": 0}, "method": {"name": "r²SCAN supercell, relaxed in a fixed cell", "program": "dft", "known_error": "In 25 pure metals the vacancy's energy was 0.3 eV from the measured one on average and up to 1.1 eV off; no alloy or metallic compound was checked, and of magnetic compounds only two oxides, whose O vacancies were 0.3 and 0.9 eV too high."}, "notes": ["It is in a supercell of 54 atoms that repeats every 10.4 Å.", "In the compound the chemical potential of Sn is at most its element's, and wherever it is lower, the vacancy costs less by as much.", "The values leave out spin–orbit coupling."], "values": {"formation_energy_with_its_atom_put_in_its_element_eV": 2.63, "the_same_with_no_atom_moved_eV": 3.19, "element_as": "grey Sn (space group Fd-3m)", "change_of_net_moment_muB": 0.0}, "structure": {"cell": {"a": 7.352, "c": 7.299}, "sites": [["Zr", "6h", 0.0162, 0.4056, 0.25], ["Rh", "2b", 0, 0, 0.25], ["Rh", "4f", "1/3", "2/3", 0.5355], ["Sn", "6g", 0.7306, 0, 0]], "relaxed_in": "r²SCAN", "starting_structure": "a calculated one from the Materials Project"}, "ground_state": {"method": "r²SCAN", "program": "dft", "energy_above_hull_meV_per_atom": 0, "magnetic_order": "none"}, "notes_on_the_results": {"notes": ["Relaxing moves the nearest atoms: 4 Rh by between 2.03 Å inwards and 0.03 Å outwards; 6 Zr by 0.04 to 0.20 Å inwards. One Rh atom moves into the empty site and leaves its own, so the defect is an antisite beside a vacancy of Rh. The distances that shorten by 0.4 Å or more, to under 3.6 Å, are 1 Rh–Zr from 4.43 to 2.83 Å, 1 Rh–Rh from 3.65 to 2.86 Å, 2 Rh–Zr from 4.68 to 3.35 Å, 1 Rh–Rh from 4.52 to 2.98 Å, 1 Rh–Rh from 4.73 to 3.05 Å and 1 Rh–Zr from 5.74 to 3.51 Å.", "A learned potential (PET-OMat) gave DFT its first guess. It also pushed the atoms around this vacancy to look for other minima, and the lowest that it reached in that way led DFT to the form that counts. Such a search can miss a still lower one. Also relaxed: the same site from its first guess, 0.32 eV higher (its largest move is Zr's 0.16 Å). That comparison is only on the relaxation's coarser k-points."]}, "run_times": {"this_property": ["The learned potential PET-OMat, relaxations of a supercell with a vacancy (53 atoms, 1 defect position): 22 s on 16 vCPUs (AMD EPYC).", "r²SCAN relaxation in a fixed cell, 3 runs (3×3×3 k-mesh): from 72 s (54 atoms, 5 steps) to 88 s (53 atoms, 6 steps) on 16 vCPUs (AMD EPYC), summing to 4.1 min.", "r²SCAN single point, 7 runs: from 40 s (53 atoms, 3×3×3 k-mesh) to 8.2 min (53 atoms, 175 k-points) on 16 vCPUs, summing to 27 min.", "r²SCAN single point (18 atoms, 81 k-points): 47 s on 4 vCPUs (Intel Xeon).", "Together these used 8.5 vCPU-hours.", "Its runs, timed or not, include those on the perfect crystal, but not any shared ones behind its element's energy."]}}